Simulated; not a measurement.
{"formula": "CsNaAg2I4", "space_group": "I222", "property": "Bader charges", "method": {"name": "r²SCAN+rVV10, with Bader's analysis of the density", "program": "our DFT code", "known_error": "In our tests on over 100 crystals, our DFT code's and VASP's mean charges of an element differed by 0.01 e in the median, and by about 0.3 e at most, in perchlorates, where our DFT code's match a calculation with all the electrons."}, "notes": ["A Bader charge is not an oxidation state: in a salt it's usually smaller, and in an alloy it also counts how the atoms share the space.", "Our own script averages the atoms' charges, and gives any maximum of the density on a bond between two like atoms of a non-metal or metalloid to those atoms.", "The values leave out spin–orbit coupling.", "The remaining notes are on the crystal's structure and ground state.", "r²SCAN+rVV10 puts Cu's and Ag's filled d levels too high, so such a compound's gap is typically 1 to 2 eV too narrow, and can close."], "structure": {"cell": {"a": 7.938, "b": 8.772, "c": 9.18}, "sites": [["Cs", "2a", 0, 0, 0], ["Na", "2c", 0, 0, 0.5], ["Ag", "4j", 0, 0.5, 0.1582], ["I", "8k", 0.2407, 0.1919, 0.3175]], "relaxed_in": "r²SCAN+rVV10", "starting_structure": "a calculated one from the Alexandria database"}, "values": {"mean_charges_e": {"Cs": 0.81, "Na": 0.86, "Ag": 0.29, "I": -0.56}, "mean_basin_volumes_Å3": {"Cs": 38.0, "Na": 11.0, "Ag": 26.0, "I": 51.6}}, "ground_state": {"method": "r²SCAN+rVV10", "program": "our DFT code", "energy_above_hull_meV_per_atom": 68, "magnetic_order": "none"}, "notes_on_the_results": {"notes": ["The basins leave out 4% of the cell, where the density is under 0.001 electrons per bohr³."]}, "run_times": {"this_property": ["Our DFT code, r²SCAN+rVV10 single point with Bader charges (8 atoms, 5×5×5 k-mesh): 55 s on 4 vCPUs (Intel Xeon)."]}}